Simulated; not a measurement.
{"formula": "Na2GeO3", "space_group": "Cmc2_1", "property": "Raman spectrum", "method": {"name": "harmonic modes at Γ, from force constants, Born charges and Raman tensors by perturbation theory in r²SCAN, with Placzek's formula for a powder's areas at 532 nm and 300 K, off resonance", "program": "The DFT code, with our own scripts for the modes, their symmetries and their areas", "known_error": "In our tests on 40 insulators, half of 110 measured Raman lines were met within 1.4%, and nine in ten within 7%; the line of largest area was the one that is measured strongest in 8 of 10 crystals (whose spectra we took from memory), and no efficiency was set against a measured one."}, "notes": ["Strongest means of largest area. Widths aren't calculated, and a narrow line may stand taller.", "Only a few kinds of bond are examined in naming a mode's motion, so it may also stretch others.", "Stability away from Γ wasn't calculated.", "The remaining notes are on the crystal's structure and ground state.", "The gap in r²SCAN is typically 20 to 30% too narrow, by our tests."], "values": {"lines_allowed_by_symmetry": 33, "strongest_line_cm-1": 803, "strongest_line_percent_of_area": 41, "strongest_line_efficiency_1e-9_per_cm_per_sr": 58, "total_efficiency_1e-9_per_cm_per_sr": 140, "lines": [{"frequency_cm-1": 136, "symmetry": "A2", "area_percent_of_strongest": 2, "kinetic_energy_and_motion": "O 38%, Na 36%, Ge 26%"}, {"frequency_cm-1": 150, "symmetry": "A1", "area_percent_of_strongest": 7, "kinetic_energy_and_motion": "Na 43%, Ge 30%, O 28%"}, {"frequency_cm-1": 176, "symmetry": "B1", "area_percent_of_strongest": 3, "kinetic_energy_and_motion": "Na 95%"}, {"frequency_cm-1": 176, "symmetry": "A1", "area_percent_of_strongest": "<1", "kinetic_energy_and_motion": "Na 68%, Ge 22%"}, {"frequency_cm-1": 177, "symmetry": "A2", "area_percent_of_strongest": 14, "kinetic_energy_and_motion": "Na 70%, Ge 20%"}, {"frequency_cm-1": 183, "symmetry": "B2", "area_percent_of_strongest": "<1", "kinetic_energy_and_motion": "Na 76%"}, {"frequency_cm-1": 188, "symmetry": "A2", "area_percent_of_strongest": "<1", "kinetic_energy_and_motion": "Na 86%"}, {"frequency_cm-1": 199, "symmetry": "A2", "area_percent_of_strongest": "<1", "kinetic_energy_and_motion": "O 73%, Na 17%"}, {"frequency_cm-1": 200, "symmetry": "B1", "area_percent_of_strongest": "<1", "kinetic_energy_and_motion": "O 64%, Na 31%"}, {"frequency_cm-1": 213, "symmetry": "B2", "area_percent_of_strongest": 2, "kinetic_energy_and_motion": "Na 56%, Ge 29%, O 15%"}, {"frequency_cm-1": 221, "symmetry": "B2", "area_percent_of_strongest": "<1", "kinetic_energy_and_motion": "Na 79%"}, {"frequency_cm-1": 230, "symmetry": "A1", "area_percent_of_strongest": "<1", "kinetic_energy_and_motion": "Na 83%"}, {"frequency_cm-1": 240, "symmetry": "A2", "area_percent_of_strongest": "<1", "kinetic_energy_and_motion": "Na 69%, O 27%"}, {"frequency_cm-1": 246, "symmetry": "B2", "area_percent_of_strongest": 2, "kinetic_energy_and_motion": "Na 43%, O 36%, Ge 22%"}, {"frequency_cm-1": 246, "symmetry": "B1", "area_percent_of_strongest": "<1", "kinetic_energy_and_motion": "Na 89%"}, {"frequency_cm-1": 256, "symmetry": "B1", "area_percent_of_strongest": 2, "kinetic_energy_and_motion": "O 60%, Na 37%"}, {"frequency_cm-1": 258, "symmetry": "A1", "area_percent_of_strongest": 2, "kinetic_energy_and_motion": "Na 73%, O 16%"}, {"frequency_cm-1": 277, "symmetry": "B1", "area_percent_of_strongest": 2, "kinetic_energy_and_motion": "O 75%, Na 21%"}, {"frequency_cm-1": 292, "symmetry": "A1", "area_percent_of_strongest": 2, "kinetic_energy_and_motion": "O 65%, Ge 31%"}, {"frequency_cm-1": 311, "symmetry": "A2", "area_percent_of_strongest": 5, "kinetic_energy_and_motion": "O 67%, Na 19%"}, {"frequency_cm-1": 330, "symmetry": "A2", "area_percent_of_strongest": "<1", "kinetic_energy_and_motion": "O 95%"}, {"frequency_cm-1": 344, "symmetry": "B2", "area_percent_of_strongest": "<1", "kinetic_energy_and_motion": "O 78%, Na 16%"}, {"frequency_cm-1": 359, "symmetry": "B2", "area_percent_of_strongest": 4, "kinetic_energy_and_motion": "O 59%, Ge 39%"}, {"frequency_cm-1": 381, "symmetry": "A1", "area_percent_of_strongest": 6, "kinetic_energy_and_motion": "O 83%, Ge 16%"}, {"frequency_cm-1": 396, "symmetry": "B1", "area_percent_of_strongest": 2, "kinetic_energy_and_motion": "O 83%, Ge 17%"}, {"frequency_cm-1": 462, "symmetry": "A1", "area_percent_of_strongest": 56, "kinetic_energy_and_motion": "O 78%, Ge 22%; stretches Ge–O"}, {"frequency_cm-1": 551, "symmetry": "B2", "area_percent_of_strongest": 2, "kinetic_energy_and_motion": "O 81%, Ge 19%; stretches Ge–O"}, {"frequency_cm-1": 705, "symmetry": "A1", "area_percent_of_strongest": 6, "kinetic_energy_and_motion": "O 94%; stretches Ge–O"}, {"frequency_cm-1": 734, "symmetry": "B2", "area_percent_of_strongest": "<1", "kinetic_energy_and_motion": "O 86%; stretches Ge–O"}, {"frequency_cm-1": 799, "symmetry": "B2", "area_percent_of_strongest": 2, "kinetic_energy_and_motion": "O 100%; stretches Ge–O"}, {"frequency_cm-1": 799, "symmetry": "B1", "area_percent_of_strongest": 9, "kinetic_energy_and_motion": "O 78%, Ge 22%; stretches Ge–O"}, {"frequency_cm-1": 801, "symmetry": "A2", "area_percent_of_strongest": 14, "kinetic_energy_and_motion": "O 78%, Ge 22%; stretches Ge–O"}, {"frequency_cm-1": 803, "symmetry": "A1", "area_percent_of_strongest": 100, "kinetic_energy_and_motion": "O 91%; stretches Ge–O"}], "optical_modes_by_where_symmetry_allows_them": {"Raman": "8A2", "Raman and infrared": "9A1 + 7B1 + 9B2"}, "mean_electronic_permittivity": 2.57}, "structure": {"cell": {"a": 10.85, "b": 6.219, "c": 4.888}, "sites": [["Na", "8b", 0.1676, 0.161, 0], ["Ge", "4a", 0, 0.3358, 0.4626], ["O", "4a", 0, 0.3946, 0.0975], ["O", "8b", 0.1367, 0.2039, 0.5235]], "relaxed_in": "r²SCAN", "starting_structure": "a measured one from the Crystallography Open Database"}, "ground_state": {"method": "r²SCAN", "program": "dft", "energy_above_hull_meV_per_atom": 0, "magnetic_order": "none"}, "notes_on_the_results": {"notes": ["In the vibration at 803 cm⁻¹, with the largest move of an atom taken as 0.1 Å, the first-order changes of length include −0.03 to +0.11 Å for Ge–O (1.72 to 1.82 Å long, and changing most at 1.72) and −0.06 to 0.00 Å for Na–O (2.29 to 2.59 Å long, and changing most at 2.29).", "For the three strongest lines, the sites with at least 15% of the kinetic energy are: O2 (90%) in the A1 line at 803 cm⁻¹; O1 (76%) and Ge (22%) in the A1 line at 462 cm⁻¹; O2 (78%) and Ge (22%) in the A2 line at 801 cm⁻¹. An element's sites are numbered in the structure's order.", "Polar modes are given at their transverse frequencies, with only the Raman area that is scattered within about 15 cm⁻¹ of those. Their longitudinal and oblique waves scatter at other frequencies, up to 868 cm⁻¹, and are left out of the lines, the total and the shares."]}, "run_times": {"this_property": ["r²SCAN DFPT Γ-point phonons, permittivity and Born charges with their ground state (12 atoms, 75 k-points, further k-points of its own for the field's response): 25 s on 16 vCPUs (AMD EPYC).", "r²SCAN DFPT Raman tensors and χ⁽²⁾ with their ground state (12 atoms, 36 k-points, 80-point k-mesh for the density and further k-points of its own for the field's response): 61 s on 16 vCPUs (AMD EPYC).", "Together these used 23 vCPU-minutes."]}}